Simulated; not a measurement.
{"series": "dissociative adsorption, as the site changes (reaction: SiH₃Cl(g) → SiH₂Cl* + H*; crystal: Si; face: (001)-2×1 with rebonded SB steps; cover of the other sites: none)", "what_changes": "the site", "about": "These values are gathered from the members' own records, and the series may have further members that aren't given here. A pair of members is compared in the methods that have both. The methods disagree on it if two put it in opposite orders, each by more than any stated margin, and it's otherwise too close to tell if one is within that margin. Signs are counted likewise. A percentage is null where the mean size is within the margin. Agreement between methods doesn't show that they're right.", "quantities": [{"quantity": "the barrier from the lowest earlier minimum on the surface to the saddle, in eV", "methods_and_checks": ["Plane-wave PAW DFT on slabs in the DFT code, with no zero-point terms. A learned potential proposed the structures, r²SCAN+rVV10 converged them, and any other method is a single point on those. This sort of step missed our check against measurements. Against 3 measured activation energies of hydrides' and HCl's sticking on Si(001) and Ge(001), with zero-point terms added and the lowest of our mechanisms for each, r²SCAN+rVV10 was off by 0.33 eV on average (98% of their mean size), and too low in each. On the same structures the error was 0.26 eV (77%) in HSE06-D3(BJ), 0.21 eV (62%) in rev-vdW-DF2, 0.19 eV (57%) in RPBE. An apparent activation energy of sticking is only a rough measure of the saddle's energy from the gas. RPBE has no dispersion term, so can put a state that dispersion binds, as it does a large adsorbed molecule, far too high. The methods' agreement is therefore also counted without it."], "members": [{"member": "at the two atoms of the upper terrace's last dimer (bare Si and bare Si)", "note": "Its own record lists a doubt.", "r²SCAN+rVV10": 0.08, "HSE06-D3(BJ)": 0.09, "rev-vdW-DF2": 0.19, "RPBE": 0.0}, {"member": "at two neighbouring rebonded atoms at a step's foot (bare Si and bare Si)", "note": "Its own record lists a doubt.", "r²SCAN+rVV10": 0.13, "HSE06-D3(BJ)": 0.11, "rev-vdW-DF2": 0.15, "RPBE": 0.13}], "agreement": {"margin": 0.03, "all methods but RPBE": {"on_each_member's_sign": {"agree": 2, "disagree": 0}, "on_each_pair's_order": {"agree": 0, "disagree": 1}}, "all methods": {"on_each_member's_sign": {"agree": 1, "disagree": 0, "too_close_to_tell": 1}, "on_each_pair's_order": {"agree": 0, "disagree": 1}}, "HSE06-D3(BJ) against r²SCAN+rVV10": {"on_each_member's_sign": {"agree": 2, "disagree": 0}, "on_each_pair's_order": {"agree": 0, "disagree": 0, "too_close_to_tell": 1}, "mean_difference": -0.005, "mean_absolute_difference_as_percent_of_the_mean_size": 14.3, "mean_absolute_difference_in_changes_between_members_as_percent_of_their_mean_size": 60.0}, "rev-vdW-DF2 against r²SCAN+rVV10": {"on_each_member's_sign": {"agree": 2, "disagree": 0}, "on_each_pair's_order": {"agree": 0, "disagree": 1}, "mean_difference": 0.065, "mean_absolute_difference_as_percent_of_the_mean_size": 61.9, "mean_absolute_difference_in_changes_between_members_as_percent_of_their_mean_size": 180.0}, "RPBE against r²SCAN+rVV10": {"on_each_member's_sign": {"agree": 1, "disagree": 0, "too_close_to_tell": 1}, "on_each_pair's_order": {"agree": 1, "disagree": 0}, "mean_difference": -0.04, "mean_absolute_difference_as_percent_of_the_mean_size": 38.1, "mean_absolute_difference_in_changes_between_members_as_percent_of_their_mean_size": 160.0}}}, {"quantity": "the largest rise on the whole way from the reactants to the products, any desorption included, in eV", "methods_and_checks": ["Plane-wave PAW DFT on slabs in the DFT code, with no zero-point terms. A learned potential proposed the structures, r²SCAN+rVV10 converged them, and any other method is a single point on those. This sort of step missed our check against measurements. Against 3 measured activation energies of hydrides' and HCl's sticking on Si(001) and Ge(001), with zero-point terms added and the lowest of our mechanisms for each, r²SCAN+rVV10 was off by 0.33 eV on average (98% of their mean size), and too low in each. On the same structures the error was 0.26 eV (77%) in HSE06-D3(BJ), 0.21 eV (62%) in rev-vdW-DF2, 0.19 eV (57%) in RPBE. An apparent activation energy of sticking is only a rough measure of the saddle's energy from the gas. RPBE has no dispersion term, so can put a state that dispersion binds, as it does a large adsorbed molecule, far too high. The methods' agreement is therefore also counted without it."], "members": [{"member": "at the two atoms of the upper terrace's last dimer (bare Si and bare Si)", "note": "Its own record lists a doubt.", "r²SCAN+rVV10": 0.08, "HSE06-D3(BJ)": 0.09, "rev-vdW-DF2": 0.19, "RPBE": 0.13}, {"member": "at two neighbouring rebonded atoms at a step's foot (bare Si and bare Si)", "note": "Its own record lists a doubt.", "r²SCAN+rVV10": 0.13, "HSE06-D3(BJ)": 0.11, "rev-vdW-DF2": 0.15, "RPBE": 0.22}], "agreement": {"margin": 0.03, "all methods but RPBE": {"on_each_member's_sign": {"agree": 2, "disagree": 0}, "on_each_pair's_order": {"agree": 0, "disagree": 1}}, "all methods": {"on_each_member's_sign": {"agree": 2, "disagree": 0}, "on_each_pair's_order": {"agree": 0, "disagree": 1}}, "HSE06-D3(BJ) against r²SCAN+rVV10": {"on_each_member's_sign": {"agree": 2, "disagree": 0}, "on_each_pair's_order": {"agree": 0, "disagree": 0, "too_close_to_tell": 1}, "mean_difference": -0.005, "mean_absolute_difference_as_percent_of_the_mean_size": 14.3, "mean_absolute_difference_in_changes_between_members_as_percent_of_their_mean_size": 60.0}, "rev-vdW-DF2 against r²SCAN+rVV10": {"on_each_member's_sign": {"agree": 2, "disagree": 0}, "on_each_pair's_order": {"agree": 0, "disagree": 1}, "mean_difference": 0.065, "mean_absolute_difference_as_percent_of_the_mean_size": 61.9, "mean_absolute_difference_in_changes_between_members_as_percent_of_their_mean_size": 180.0}, "RPBE against r²SCAN+rVV10": {"on_each_member's_sign": {"agree": 2, "disagree": 0}, "on_each_pair's_order": {"agree": 1, "disagree": 0}, "mean_difference": 0.07, "mean_absolute_difference_as_percent_of_the_mean_size": 66.7, "mean_absolute_difference_in_changes_between_members_as_percent_of_their_mean_size": 80.0}}}, {"quantity": "the saddle's energy from the gas, in eV", "methods_and_checks": ["Plane-wave PAW DFT on slabs in the DFT code, with no zero-point terms. A learned potential proposed the structures, r²SCAN+rVV10 converged them, and any other method is a single point on those. This sort of step missed our check against measurements. Against 3 measured activation energies of hydrides' and HCl's sticking on Si(001) and Ge(001), with zero-point terms added and the lowest of our mechanisms for each, r²SCAN+rVV10 was off by 0.33 eV on average (98% of their mean size), and too low in each. On the same structures the error was 0.26 eV (77%) in HSE06-D3(BJ), 0.21 eV (62%) in rev-vdW-DF2, 0.19 eV (57%) in RPBE. An apparent activation energy of sticking is only a rough measure of the saddle's energy from the gas. RPBE has no dispersion term, so can put a state that dispersion binds, as it does a large adsorbed molecule, far too high. The methods' agreement is therefore also counted without it."], "members": [{"member": "at the two atoms of the upper terrace's last dimer (bare Si and bare Si)", "note": "Its own record lists a doubt.", "r²SCAN+rVV10": -0.28, "HSE06-D3(BJ)": -0.43, "rev-vdW-DF2": -0.19, "RPBE": 0.13}, {"member": "at two neighbouring rebonded atoms at a step's foot (bare Si and bare Si)", "note": "Its own record lists a doubt.", "r²SCAN+rVV10": -0.36, "HSE06-D3(BJ)": -0.51, "rev-vdW-DF2": -0.31, "RPBE": 0.22}], "agreement": {"margin": 0.03, "all methods but RPBE": {"on_each_member's_sign": {"agree": 2, "disagree": 0}, "on_each_pair's_order": {"agree": 1, "disagree": 0}}, "all methods": {"on_each_member's_sign": {"agree": 0, "disagree": 2}, "on_each_pair's_order": {"agree": 0, "disagree": 1}}, "HSE06-D3(BJ) against r²SCAN+rVV10": {"on_each_member's_sign": {"agree": 2, "disagree": 0}, "on_each_pair's_order": {"agree": 1, "disagree": 0}, "mean_difference": -0.15, "mean_absolute_difference_as_percent_of_the_mean_size": 46.9, "mean_absolute_difference_in_changes_between_members_as_percent_of_their_mean_size": 0.0}, "rev-vdW-DF2 against r²SCAN+rVV10": {"on_each_member's_sign": {"agree": 2, "disagree": 0}, "on_each_pair's_order": {"agree": 1, "disagree": 0}, "mean_difference": 0.07, "mean_absolute_difference_as_percent_of_the_mean_size": 21.9, "mean_absolute_difference_in_changes_between_members_as_percent_of_their_mean_size": 50.0}, "RPBE against r²SCAN+rVV10": {"on_each_member's_sign": {"agree": 0, "disagree": 2}, "on_each_pair's_order": {"agree": 0, "disagree": 1}, "mean_difference": 0.495, "mean_absolute_difference_as_percent_of_the_mean_size": 154.7, "mean_absolute_difference_in_changes_between_members_as_percent_of_their_mean_size": 212.5}}}, {"quantity": "the adsorption energy, in eV", "methods_and_checks": ["Plane-wave PAW DFT on slabs in the DFT code, with no zero-point terms. A learned potential proposed the structures, r²SCAN+rVV10 converged them, and any other method is a single point on those. This sort of step missed our check against measurements. Against 3 measured activation energies of hydrides' and HCl's sticking on Si(001) and Ge(001), with zero-point terms added and the lowest of our mechanisms for each, r²SCAN+rVV10 was off by 0.33 eV on average (98% of their mean size), and too low in each. On the same structures the error was 0.26 eV (77%) in HSE06-D3(BJ), 0.21 eV (62%) in rev-vdW-DF2, 0.19 eV (57%) in RPBE. An apparent activation energy of sticking is only a rough measure of the saddle's energy from the gas. RPBE has no dispersion term, so can put a state that dispersion binds, as it does a large adsorbed molecule, far too high. The methods' agreement is therefore also counted without it."], "members": [{"member": "at the two atoms of the upper terrace's last dimer (bare Si and bare Si)", "note": "Its own record lists a doubt.", "r²SCAN+rVV10": -0.36, "HSE06-D3(BJ)": -0.52, "rev-vdW-DF2": -0.38, "RPBE": 0.13}, {"member": "at two neighbouring rebonded atoms at a step's foot (bare Si and bare Si)", "note": "Its own record lists a doubt.", "r²SCAN+rVV10": -0.49, "HSE06-D3(BJ)": -0.61, "rev-vdW-DF2": -0.46, "RPBE": 0.09}], "agreement": {"margin": 0.03, "all methods but RPBE": {"on_each_member's_sign": {"agree": 2, "disagree": 0}, "on_each_pair's_order": {"agree": 1, "disagree": 0}}, "all methods": {"on_each_member's_sign": {"agree": 0, "disagree": 2}, "on_each_pair's_order": {"agree": 1, "disagree": 0}}, "HSE06-D3(BJ) against r²SCAN+rVV10": {"on_each_member's_sign": {"agree": 2, "disagree": 0}, "on_each_pair's_order": {"agree": 1, "disagree": 0}, "mean_difference": -0.14, "mean_absolute_difference_as_percent_of_the_mean_size": 32.9, "mean_absolute_difference_in_changes_between_members_as_percent_of_their_mean_size": 30.8}, "rev-vdW-DF2 against r²SCAN+rVV10": {"on_each_member's_sign": {"agree": 2, "disagree": 0}, "on_each_pair's_order": {"agree": 1, "disagree": 0}, "mean_difference": 0.005, "mean_absolute_difference_as_percent_of_the_mean_size": 5.9, "mean_absolute_difference_in_changes_between_members_as_percent_of_their_mean_size": 38.5}, "RPBE against r²SCAN+rVV10": {"on_each_member's_sign": {"agree": 0, "disagree": 2}, "on_each_pair's_order": {"agree": 1, "disagree": 0}, "mean_difference": 0.535, "mean_absolute_difference_as_percent_of_the_mean_size": 125.9, "mean_absolute_difference_in_changes_between_members_as_percent_of_their_mean_size": 69.2}}}, {"quantity": "the reaction energy, in eV", "methods_and_checks": ["Plane-wave PAW DFT on slabs in the DFT code, with no zero-point terms. A learned potential proposed the structures, r²SCAN+rVV10 converged them, and any other method is a single point on those. This sort of step missed our check against measurements. Against 3 measured activation energies of hydrides' and HCl's sticking on Si(001) and Ge(001), with zero-point terms added and the lowest of our mechanisms for each, r²SCAN+rVV10 was off by 0.33 eV on average (98% of their mean size), and too low in each. On the same structures the error was 0.26 eV (77%) in HSE06-D3(BJ), 0.21 eV (62%) in rev-vdW-DF2, 0.19 eV (57%) in RPBE. An apparent activation energy of sticking is only a rough measure of the saddle's energy from the gas. RPBE has no dispersion term, so can put a state that dispersion binds, as it does a large adsorbed molecule, far too high. The methods' agreement is therefore also counted without it."], "members": [{"member": "at the two atoms of the upper terrace's last dimer (bare Si and bare Si)", "note": "Its own record lists a doubt.", "r²SCAN+rVV10": -2.18, "HSE06-D3(BJ)": -2.31, "rev-vdW-DF2": -1.97, "RPBE": -1.6}, {"member": "at two neighbouring rebonded atoms at a step's foot (bare Si and bare Si)", "note": "Its own record lists a doubt.", "r²SCAN+rVV10": -2.61, "HSE06-D3(BJ)": -2.74, "rev-vdW-DF2": -2.35, "RPBE": -1.79}], "agreement": {"margin": 0.03, "all methods but RPBE": {"on_each_member's_sign": {"agree": 2, "disagree": 0}, "on_each_pair's_order": {"agree": 1, "disagree": 0}}, "all methods": {"on_each_member's_sign": {"agree": 2, "disagree": 0}, "on_each_pair's_order": {"agree": 1, "disagree": 0}}, "HSE06-D3(BJ) against r²SCAN+rVV10": {"on_each_member's_sign": {"agree": 2, "disagree": 0}, "on_each_pair's_order": {"agree": 1, "disagree": 0}, "mean_difference": -0.13, "mean_absolute_difference_as_percent_of_the_mean_size": 5.4, "mean_absolute_difference_in_changes_between_members_as_percent_of_their_mean_size": 0.0}, "rev-vdW-DF2 against r²SCAN+rVV10": {"on_each_member's_sign": {"agree": 2, "disagree": 0}, "on_each_pair's_order": {"agree": 1, "disagree": 0}, "mean_difference": 0.235, "mean_absolute_difference_as_percent_of_the_mean_size": 9.8, "mean_absolute_difference_in_changes_between_members_as_percent_of_their_mean_size": 11.6}, "RPBE against r²SCAN+rVV10": {"on_each_member's_sign": {"agree": 2, "disagree": 0}, "on_each_pair's_order": {"agree": 1, "disagree": 0}, "mean_difference": 0.7, "mean_absolute_difference_as_percent_of_the_mean_size": 29.2, "mean_absolute_difference_in_changes_between_members_as_percent_of_their_mean_size": 55.8}}}]}